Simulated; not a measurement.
{"formula": "Pd2Si", "space_group": "Pnma", "property": "orbital make-up of the electronic states", "method": {"name": "r²SCAN, with Löwdin's projections of the states", "program": "our DFT code", "known_error": "In our tests on 61 crystals, our DFT code and VASP agreed within 0.05 eV on a centre and 1 point on a share nine times in ten, but another choice of orbitals often changes a share by 10 to 60% of itself, and typically moves a centre by 0.1 eV, or by 0.3 for an early metal's d and 0.7 for a metal's p."}, "notes": ["Our DFT code projects the states on free atoms' orbitals, made orthogonal by Löwdin's method, and our own script averages over energy, so counts and shares are approximate.", "A shell's centre is the mean energy of the middle 80% of its filled states, over all its element's atoms, and its marks are the means around their 10% and 90% points. Its count includes its share of the bonds, so a formally empty shell has one too.", "Energies are from the Fermi level, and states are counted down to −12 eV, or −17 for Si 3p. A shell may have gaps between its marks, so its centre is a mean and needn't be a level. Weight in a distant band can pull a mark far out, and the centre too.", "Densities of states are of both spins, and are converged to about 5%, except beside narrow peaks and in dips. Those at the Fermi level are averaged over about 0.1 eV, so beside a steep edge they take in its tail.", "The rest of the states lies in shells that aren't named, such as most elements' outer s, or in no orbital, as between the atoms. Most metals' empty p shells aren't projected on, so their neighbours' counts and shares take in part of that weight."], "structure": {"cell": {"a": 6.299, "b": 3.708, "c": 7.296}, "sites": [["Pd", "4c", 0.0294, 0.25, 0.1582], ["Pd", "4c", 0.1396, 0.25, 0.5707], ["Si", "4c", 0.2516, 0.25, 0.8767]], "relaxed_in": "r²SCAN", "starting_structure": "a calculated one from the Alexandria database"}, "values": {"filled_shells": {"Pd 4d": {"electrons_per_atom": 9.3, "centre_eV": -3.97, "lower_mark_eV": -6.2, "upper_mark_eV": -2.0}, "Si 3p": {"electrons_per_atom": 2.7, "centre_eV": -4.69, "lower_mark_eV": -6.9, "upper_mark_eV": -1.0}}, "states_at_the_fermi_level_per_eV_per_atom": 0.19, "mean_states_per_eV_per_atom_in_ranges_from_the_fermi_level": {"−1.5 to 0 eV": 0.3, "−0.3 to 0 eV": 0.17, "0 to 0.3 eV": 0.17, "0 to 1.5 eV": 0.31}, "shares_at_the_fermi_level_percent": {"Si 3p": 44, "Pd 4d": 37, "the rest": 20}, "states_at_the_fermi_level_per_eV_per_atom_of_its_element": {"Pd 4d": 0.11, "Si 3p": 0.25}}, "ground_state": {"method": "r²SCAN", "program": "our DFT code", "energy_above_hull_meV_per_atom": 0, "magnetic_order": "none"}, "notes_on_the_results": {"notes": ["Within 1.5 eV of the Fermi level the density of states, per eV and atom and averaged over about 0.1 eV, is highest (0.52) at the lower end of that range. Within 1.5 eV of the Fermi level it is lowest (0.13) at +0.40 eV."]}, "run_times": {"this_property": ["Our DFT code, r²SCAN single point with density of states (12 atoms, 300 k-points, 1,782-point k-mesh for the density of states): 24 s on 16 vCPUs (AMD EPYC)."]}}